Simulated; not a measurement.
{"formula": "Be2GeSiAs4", "space_group": "I-4", "property": "point defect", "of": {"defect": "O on As's site"}, "method": {"name": "r²SCAN supercell at one k-point, searched from several starting structures in PBEsol, corrected for its size, and set against HSE06's band edges", "program": "VASP 6.6.1, with our DFT code for the band edges and the permittivity, and pydefect 0.10.1 for the correction", "known_error": "Twenty donors' levels were 0.15 eV from measured ones on average, but the seven deeper than 0.1 eV were 0.4 off and the worst 1.4; formation energies were 0.5 eV off for Schottky and Frenkel pairs, nearly all in halides, and a like calculation of neutral oxygen vacancies was 0.8 eV off."}, "notes": ["Charges from +1 to −1 were calculated, in a supercell of 48 atoms whose images lie 10.0 Å apart. There, at one mean-value k-point, away from Γ, VASP relaxed eleven defect structures with PBEsol, and then, with r²SCAN, the best at each charge that the defect held. A relaxation stops, often at its first step in the second functional, once it is predicted to gain under 4 meV more in the first or 8 meV in the second, and that gain is counted. One that runs out of steps may have up to 50 meV left. The size correction (after Kumagai and Oba) uses a static permittivity of 11.3 to 11.6 by axis.", "O₂ is taken as no richer than at 1000 K and 1 bar, and all else is at 0 K."], "caution": "Some of these results are doubtful; see the notes after them.", "structure": {"cell": {"a": 5.367, "c": 10.745}, "sites": [["Be", "2a", 0, 0, 0], ["Be", "2c", 0, 0.5, 0.25], ["Ge", "2b", 0, 0, 0.5], ["Si", "2d", 0, 0.5, 0.75], ["As", "8g", 0.2274, 0.2441, 0.1273]], "relaxed_in": "r²SCAN", "starting_structure": "a calculated one from the Open Quantum Materials Database"}, "values": {"host_band_gap_eV": 1.26, "stable_charges": [1, 0, -1], "transition_levels": [{"charges": "+1/0", "above_valence_band_eV": 0.16, "below_conduction_band_eV": 1.09}, {"charges": "0/-1", "above_valence_band_eV": 0.66, "below_conduction_band_eV": 0.6}], "formation_energy_with_fermi_level_at_valence_band_top_eV": {"+1": 3.49, "0": 3.65, "-1": 4.31}, "formation_energy_with_fermi_level_in_mid_gap_eV": 3.65, "growth_for_these_energies": {"favours_the_defect": "most", "chemical_potentials_from_elements_at_0_K_eV": {"O": -5.17, "As": -0.07}, "in_equilibrium_with": ["solid BeGeAs₂ from the Materials Project", "solid GeAs from the Materials Project", "solid BeO from the Materials Project"]}, "unpaired_electrons": {"+1": 0, "0": 1, "-1": 0}, "capture_of_a_carrier": {"charge_before": -1, "captures": "hole", "zero_phonon_line_eV": 0.66, "relaxation_energy_eV": 0.33, "mean_phonon_energy_meV": 33, "huang_rhys_factor": 10.0, "classical_barrier_to_nonradiative_capture_eV": 0.08, "emission_peak_if_radiative_eV": 0.33, "emission_width_at_300_K_eV": 0.33}}, "ground_state": {"method": "r²SCAN", "program": "our DFT code", "energy_above_hull_meV_per_atom": 0, "magnetic_order": "none"}, "notes_on_the_results": {"notes": ["Aligned by the mean electrostatic potential, HSE06's valence-band top lies 0.21 eV below r²SCAN's, and its conduction-band bottom 0.17 eV above r²SCAN's, whose gap is 0.87 eV with the supercell's settings. Unless it is said below, a deep level stays put while those edges move, so its depth changes by that edge's shift.", "At a charge of +1, it has 2 Be at 1.74 Å and 1 Si at 1.77 Å, where As had 2 Be at 2.26 Å, 1 Si at 2.37 Å and 1 Ge at 2.43 Å (of which 1 Ge is now 3.22 Å away), and lies 0.4 Å off the site. At a charge of 0, with one unpaired electron and 49% of the atoms' spin on one Ge, it has 2 Be at 1.73 Å and 1 Si at 1.76 Å, where As had 2 Be at 2.26 Å, 1 Si at 2.37 Å and 1 Ge at 2.43 Å (of which 1 Ge is now 3.03 Å away), and lies 0.6 Å off the site. At a charge of −1, it has 2 Be at 1.72 Å and 1 Si at 1.74 Å, where As had 2 Be at 2.26 Å, 1 Si at 2.37 Å and 1 Ge at 2.43 Å (of which 1 Ge is now 2.93 Å away), and lies 0.7 Å off the site.", "At a charge of −1 the defect can capture a hole from the valence-band top, which frees 0.66 eV. The atoms then move, by 2.8 amu^½ Å in mass-weighted distance, and give 0.33 eV to phonons, so the emission peaks at 0.33 eV. By the forces that set off that motion, the phonons' mean energy is 33 meV, and so the Huang–Rhys factor is 10.0. That makes the band 0.24 eV wide at half its height in the cold, and 0.33 eV at 300 K. The two states' parabolas cross 0.08 eV up, which is the classical barrier to capture without light. Any error in HSE06's gap passes into these energies. Stiff modes rule the phonons' mean energy, so the Huang–Rhys factor is a lower bound. In our tests in GaN, this method's emission peaks were 0.15 to 0.9 eV too low.", "The level (+1/0) lies inside r²SCAN's own valence band, and would leave the gap if it moved with that edge to HSE06's. Only the nearest neighbours are listed, so longer bonds may be left out.", "The remaining notes are on the crystal's structure and ground state.", "At its size, the gap in r²SCAN is typically 20 to 40% too narrow, by our tests, and can be under half the real one."]}, "run_times": {"this_property": ["Our DFT code, r²SCAN single point (8 atoms, 75 k-points): 5 s on 4 vCPUs (AMD EPYC).", "Our DFT code, HSE06 single point with band energies (8 atoms, 5×5×5 k-mesh, bands at 2 k-points): 59 s on 16 vCPUs (AMD EPYC).", "Our DFT code, r²SCAN single point with band energies (8 atoms, 128 k-points, bands at 4 k-points): 10 s on 4 vCPUs (AMD EPYC).", "Our DFT code, r²SCAN DFPT Γ-point phonons, permittivity and Born charges with their ground state (8 atoms, 128 k-points, 432-point k-mesh for the density and further k-points of its own for the field's response): 75 s on 16 vCPUs (AMD EPYC).", "pydefect, finite-size charge corrections, 11 runs: 2 to 3 s each on 4 vCPUs (AMD EPYC), summing to 23 s.", "Its runs, timed or not, include those on the perfect crystal, and any on an element, but not those behind its hull of competing phases."]}}